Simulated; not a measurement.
{"formula": "Y4Zr3O12", "space_group": "P-1", "property": "point defect", "of": {"defect": "Cl on O's site", "site": ["O", "2i", 0.4137, 0.5837, 0.1795]}, "method": {"name": "HSE06 supercell at one k-point, with the atoms held where r²SCAN left them after a search in PBEsol, and corrected for its size", "program": "VASP 6.6.1, with our DFT code for the band gap and the permittivities, and pydefect 0.10.1 for the correction", "known_error": "Twenty donors' levels were 0.13 eV from measured ones on average, but the eight deeper than 0.1 eV were 0.3 off and the worst 1.2."}, "notes": ["VASP then ran HSE06 on six of the defect's structures and on the perfect cell, with the atoms held. Those are the states that were stable in r²SCAN or might become so, and the hybrid hasn't tested any other charge. The valence-band top is the perfect cell's highest level, moved by r²SCAN's step from its k-point to the true top, and the gap of 5.8 eV is HSE06's by our DFT code.", "A charge more negative than −1 would be unusual for this defect, and isn't counted. Its last electrons may be trapped on the host's atoms beside it.", "Only the nearest neighbours are listed, so longer bonds may be left out.", "The remaining notes are on the crystal's structure and ground state.", "The gap in r²SCAN is typically 20 to 30% too narrow, by our tests."], "caution": "Some of these results are doubtful; see the notes after them.", "structure": {"cell": {"a": 6.318, "b": 6.37, "c": 6.552, "alpha": 99.88, "beta": 98.48, "gamma": 99.61}, "sites": [["Y", "2i", 0.3027, 0.1345, 0.6097], ["Y", "2i", 0.3871, 0.6996, 0.8659], ["Zr", "1a", 0, 0, 0], ["Zr", "2i", 0.1518, 0.6025, 0.3301], ["O", "2i", 0.0224, 0.6788, 0.8823], ["O", "2i", 0.0787, 0.9126, 0.3046], ["O", "2i", 0.1716, 0.4303, 0.5746], ["O", "2i", 0.3138, 0.0662, 0.9406], ["O", "2i", 0.4114, 0.8115, 0.5657], ["O", "2i", 0.4137, 0.5837, 0.1795]], "relaxed_in": "r²SCAN", "starting_structure": "a calculated one from the Materials Project"}, "values": {"host_band_gap_eV": 5.83, "stable_charges": null, "transition_levels": null}, "ground_state": {"method": "r²SCAN", "program": "our DFT code", "energy_above_hull_meV_per_atom": 0, "magnetic_order": "none"}, "notes_on_the_results": {"notes": ["Charges from +1 to −3 were calculated, in a supercell of 76 atoms whose images lie 9.7 Å apart. There, at one mean-value k-point, away from Γ, VASP relaxed 21 defect structures with PBEsol, and then, with r²SCAN, the best at each charge that the defect held. A relaxation stops, often at its first step in the second functional, once it is predicted to gain under 4 meV more in the first or 8 meV in the second, and that gain is counted. One that runs out of steps may have up to 50 meV left. The size correction (after Kumagai and Oba) uses a static permittivity of 17 to 22 by axis. Of three sites it is on the one that is lowest at a charge of +1, by 0.17 and 0.18 eV in PBEsol. Its other charges were started only there, and on another site its levels may differ. Of the six sites that O has, only three were calculated.", "The study in r²SCAN has these doubts. At a charge of −2, but for the move of the conduction-band bottom to HSE06's, electrons are bound hardly more deeply than in the perfect crystal, if at all, and may lie on the host. So that charge isn't counted. The closed shell at a charge of −1 came out unstable beside a stable open one, from whose structure it wasn't started. So a lower form or spin of it may have been missed, and its energy and levels aren't settled. By this method an electron also traps itself in the perfect crystal, by 0.49 eV, so no more than the rest of its depth binds it to the defect. Whether a charge more negative than −1 is stable isn't known, since that turns on an energy that this method can't give. The hybrid ran only on its structures, so a level beside a charge of −1 and −2 isn't settled here either.", "As the Fermi level rises through the gap, the defect's charge seems to go from +1 to −2, then −3. (+1/−2) isn't settled, and came out 5.07 eV above the valence-band top and 0.76 eV below the conduction-band bottom. It takes more than one electron at once (negative U), and there the charge 0 lies 0.14 eV higher and −1 lies 0.11 eV higher. (−2/−3) isn't settled, and came out 5.13 eV above the valence-band top and 0.70 eV below the conduction-band bottom.", "Counting from the valence-band top, the study from r²SCAN's energies, in the same gap, has (+1/0) at 4.85 eV; (0/−2) at 5.09 eV; (−2/−3) at 5.10 eV. That study's energy at a charge of 0 isn't plain r²SCAN's, whose self-interaction tends to spread a carrier. The trapped electron's energy is taken from its orbital, as calculated in the same structure without that carrier. Not all of that study's levels are settled.", "At a charge of +1, it has 1 Zr at 2.41 Å, 3 Y at 2.55 to 2.74 Å and 4 O at 2.76 to 2.93 Å, where O had 1 Zr at 2.06 Å, 3 Y at 2.29 to 2.38 Å and 4 O at 2.70 to 2.91 Å. At a charge of −2, with one unpaired electron and 57% of the atoms' spin on two Zr, it has 1 Zr at 2.43 Å, 3 Y at 2.61 to 2.76 Å and 4 O at 2.72 to 2.87 Å, where O had 1 Zr at 2.06 Å, 3 Y at 2.29 to 2.38 Å and 4 O at 2.70 to 2.91 Å. At a charge of −3, it has 1 Zr at 2.45 Å, 3 Y at 2.62 to 2.77 Å and 4 O at 2.74 to 2.87 Å, where O had 1 Zr at 2.06 Å, 3 Y at 2.29 to 2.38 Å and 4 O at 2.70 to 2.91 Å.", "With self-interaction taken out, the study in r²SCAN traps an electron 0.98 eV from the conduction-band bottom, at a charge of 0. Methods can differ by half an eV or more on such a carrier, even on one structure.", "HSE06 often makes so wide a gap too narrow, by a few tenths of an eV or, in the widest, by over 2 eV, so levels may lie further from one edge or both than is given, and one just inside the true gap may be missed."]}, "run_times": {"this_property": ["Our DFT code, r²SCAN single point (19 atoms, 48 k-points): 14 s on 4 vCPUs (Intel Xeon).", "Our DFT code, HSE06 single point with band energies (19 atoms, 3×3×3 k-mesh, bands at 8 k-points): 1.9 min on 16 vCPUs (Intel Xeon).", "Our DFT code, r²SCAN single point with band energies (19 atoms, 100 k-points, bands at 4 k-points): 33 s on 4 vCPUs (Intel Xeon Platinum 8488C).", "Our DFT code, r²SCAN DFPT Γ-point phonons, permittivity and Born charges with their ground state (19 atoms, 48 k-points, further k-points of its own for the field's response): 32 s on 16 vCPUs (AMD EPYC).", "pydefect, finite-size charge corrections, 32 runs: 2 to 3 s each on 4 vCPUs (AMD EPYC), summing to 71 s.", "Its runs, timed or not, include those on the perfect crystal, and the semilocal search for the defect's structures."]}}